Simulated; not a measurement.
{"series": "Core levels after a step on several surfaces: SiMe₃(NMe₂) dissociates at its bond to NMe₂", "what_changes": "the surface", "about": "These values are gathered from the members' own records, and the series may have further members that aren't given here. A pair of members is compared in the methods that have both. The methods disagree on it if two put it in opposite orders, each by more than any stated margin, and it's otherwise too close to tell if one is within that margin. Signs are counted likewise. A percentage is null where the mean size is within the margin. Agreement between methods doesn't show that they're right.", "quantities": [{"quantity": "Si 2p3/2 binding energy from the Fermi level, in eV", "methods_and_checks": ["Plane-wave PAW DFT in VASP 6.6.1, as the difference of total energies with and without a core hole, corrected on a surface for the hole's periodic images. Each functional takes the same structure, which r²SCAN+rVV10 in our DFT code relaxed, mostly from a learned potential's proposal. Each element's binding energies are tied to one measured line, so the functionals' agreement on their size shows little, and it's their changes between members that test them. The runs have a frozen core, and on our test molecules r²SCAN's 2p shifts of Al, Si, P and S were on average 6 to 7% larger than all-electron PySCF's, by up to 0.6 eV, and some metals' were off by as large a share or more. A small shift whose initial- and final-state parts nearly cancel can be off by a larger one. A member with unlike atoms of an element gives the sort that its note names. Unless the quantity names an element, that atom can be of another element from one member to the next, as the one that binds comes first. Outside metals each face has its own zero, its vacuum level, so a change of binding energy between faces includes that of their potentials, and spectra wouldn't show it as it stands. Members can differ in their site and coverage, and their own records have the known errors."], "members": [{"member": "Mo(110), with half a layer of O in threefold hollows (2×1)", "note": "2p3/2 of Si in C3H9Si, bonded to 3 C, and to O of the surface; its sort is unchecked against measurements", "r²SCAN": 101.03, "RPBE": 101.04, "PBEsol": 100.97}, {"member": "Ru(0001), with a quarter layer of O in hcp hollows (2×2)", "note": "2p3/2 of Si in C3H9Si, bonded to 3 C, and to O of the surface; its sort is unchecked against measurements", "r²SCAN": 100.7, "RPBE": 100.73, "PBEsol": 100.67}, {"member": "W(110), with half a layer of O in threefold hollows (2×1)", "note": "2p3/2 of Si in C3H9Si, bonded to 3 C, and to O of the surface; its sort is unchecked against measurements", "r²SCAN": 101.18, "RPBE": 101.19, "PBEsol": 101.12}, {"member": "bare Al(111)", "note": "2p3/2 of Si in C3H9Si, bonded to 3 C, and to Al of the surface; its own record has a doubt; its sort is unchecked against measurements", "r²SCAN": 99.49, "RPBE": 99.53, "PBEsol": 99.61}, {"member": "bare Au(111)", "note": "2p3/2 of Si in C3H9Si, bonded to 3 C, and to Au of the surface; its sort is unchecked against measurements", "r²SCAN": 99.4, "RPBE": 99.43, "PBEsol": 99.45}, {"member": "bare Cu(100)", "note": "2p3/2 of Si in C3H9Si, bonded to 3 C, and to 2 Cu of the surface; its sort is unchecked against measurements", "r²SCAN": 99.6, "RPBE": 99.65, "PBEsol": 99.69}, {"member": "bare Cu(110)", "note": "2p3/2 of Si in C3H9Si, bonded to 3 C, and to 2 Cu of the surface; its sort is unchecked against measurements", "r²SCAN": 99.36, "RPBE": 99.42, "PBEsol": 99.46}, {"member": "bare Cu(111)", "note": "2p3/2 of Si in C3H9Si, bonded to 3 C, and to 2 Cu of the surface; its sort is unchecked against measurements", "r²SCAN": 99.53, "RPBE": 99.59, "PBEsol": 99.62}, {"member": "bare Mo(110)", "note": "2p3/2 of Si in C3H9Si, bonded to 3 C, and to 3 Mo of the surface; its sort is unchecked against measurements", "r²SCAN": 99.85, "RPBE": 99.88, "PBEsol": 99.92}, {"member": "bare Pd(111)", "note": "2p3/2 of Si in C3H9Si, bonded to 3 C, and to Pd of the surface; its sort is unchecked against measurements", "r²SCAN": 99.25, "RPBE": 99.29, "PBEsol": 99.31}, {"member": "bare Pt(111)", "note": "2p3/2 of Si in C3H9Si, bonded to 3 C, and to Pt of the surface; its own record has a doubt; its sort is unchecked against measurements", "r²SCAN": 99.18, "RPBE": 99.24, "PBEsol": 99.23}, {"member": "bare Re(0001)", "note": "2p3/2 of Si in C3H9Si, bonded to 3 C, and to 3 Re of the surface; its sort is unchecked against measurements", "r²SCAN": 99.82, "RPBE": 99.84, "PBEsol": 99.88}, {"member": "bare Rh(111)", "note": "2p3/2 of Si in C3H9Si, bonded to 3 C, and to Rh of the surface; its sort is unchecked against measurements", "r²SCAN": 99.05, "RPBE": 99.1, "PBEsol": 99.1}, {"member": "bare Ru(0001)", "note": "2p3/2 of Si in C3H9Si, bonded to 3 C, and to 3 Ru of the surface; its sort is unchecked against measurements", "r²SCAN": 99.74, "RPBE": 99.76, "PBEsol": 99.8}, {"member": "bare TiN(100)", "note": "2p3/2 of Si in C3H9Si, bonded to 3 C, and to N of the surface; its own record has a doubt; its sort is unchecked against measurements. With a hole in every cell the work function is under 2 eV, so the species probably draws too many electrons.", "r²SCAN": 101.69, "RPBE": 101.56, "PBEsol": 101.51}, {"member": "bare W(110)", "note": "2p3/2 of Si in C3H9Si, bonded to 3 C, and to 3 W of the surface; its sort is unchecked against measurements", "r²SCAN": 99.91, "RPBE": 99.94, "PBEsol": 99.98}], "agreement": {"margin": 0.1, "all methods": {"on_each_member's_sign": {"agree": 16, "disagree": 0}, "on_each_pair's_order": {"agree": 110, "disagree": 0, "too_close_to_tell": 10}}, "RPBE against r²SCAN": {"on_each_member's_sign": {"agree": 16, "disagree": 0}, "on_each_pair's_order": {"agree": 111, "disagree": 0, "too_close_to_tell": 9}, "mean_difference": 0.0256, "mean_absolute_difference_as_percent_of_the_mean_size": 0.0, "mean_absolute_difference_in_changes_between_members_as_percent_of_their_mean_size": 4.4}, "PBEsol against r²SCAN": {"on_each_member's_sign": {"agree": 16, "disagree": 0}, "on_each_pair's_order": {"agree": 110, "disagree": 0, "too_close_to_tell": 10}, "mean_difference": 0.0338, "mean_absolute_difference_as_percent_of_the_mean_size": 0.1, "mean_absolute_difference_in_changes_between_members_as_percent_of_their_mean_size": 9.2}}}, {"quantity": "N 1s binding energy from the Fermi level, in eV", "methods_and_checks": ["Plane-wave PAW DFT in VASP 6.6.1, as the difference of total energies with and without a core hole, corrected on a surface for the hole's periodic images. Each functional takes the same structure, which r²SCAN+rVV10 in our DFT code relaxed, mostly from a learned potential's proposal. Each element's binding energies are tied to one measured line, so the functionals' agreement on their size shows little, and it's their changes between members that test them. The runs have a frozen core, and on our test molecules r²SCAN's 2p shifts of Al, Si, P and S were on average 6 to 7% larger than all-electron PySCF's, by up to 0.6 eV, and some metals' were off by as large a share or more. A small shift whose initial- and final-state parts nearly cancel can be off by a larger one. A member with unlike atoms of an element gives the sort that its note names. Unless the quantity names an element, that atom can be of another element from one member to the next, as the one that binds comes first. Outside metals each face has its own zero, its vacuum level, so a change of binding energy between faces includes that of their potentials, and spectra wouldn't show it as it stands. Members can differ in their site and coverage, and their own records have the known errors."], "members": [{"member": "Mo(110), with half a layer of O in threefold hollows (2×1)", "note": "1s of N in C2H6N, bonded to 2 C, and to 2 Mo of the surface; its sort is unchecked against measurements", "r²SCAN": 398.2, "RPBE": 398.28, "PBEsol": 398.45}, {"member": "Ru(0001), with a quarter layer of O in hcp hollows (2×2)", "note": "1s of N in C2H6N, bonded to 2 C, and to 2 Ru of the surface; its sort is unchecked against measurements", "r²SCAN": 398.38, "RPBE": 398.47, "PBEsol": 398.65}, {"member": "W(110), with half a layer of O in threefold hollows (2×1)", "note": "1s of N in C2H6N, bonded to 2 C, and to 2 W of the surface; its sort is unchecked against measurements", "r²SCAN": 398.45, "RPBE": 398.54, "PBEsol": 398.69}, {"member": "bare Al(111)", "note": "1s of N in C2H6N, bonded to 2 C, and to 2 Al of the surface; its own record has a doubt; its sort is unchecked against measurements", "r²SCAN": 398.71, "RPBE": 398.7, "PBEsol": 398.87}, {"member": "bare Au(111)", "note": "1s of N in C2H6N, bonded to 2 C, and to 2 Au of the surface; its sort is unchecked against measurements", "r²SCAN": 397.34, "RPBE": 397.45, "PBEsol": 397.64}, {"member": "bare Cu(100)", "note": "1s of N in C2H6N, bonded to 2 C, and to 2 Cu of the surface; its sort is unchecked against measurements", "r²SCAN": 397.73, "RPBE": 397.8, "PBEsol": 397.95}, {"member": "bare Cu(110)", "note": "1s of N in C2H6N, bonded to 2 C, and to 2 Cu of the surface; its sort is unchecked against measurements", "r²SCAN": 397.68, "RPBE": 397.76, "PBEsol": 397.92}, {"member": "bare Cu(111)", "note": "1s of N in C2H6N, bonded to 2 C, and to 2 Cu of the surface; its sort is unchecked against measurements", "r²SCAN": 397.62, "RPBE": 397.7, "PBEsol": 397.86}, {"member": "bare Mo(110)", "note": "1s of N in C2H6N, bonded to 2 C, and to 2 Mo of the surface; its sort is unchecked against measurements", "r²SCAN": 398.44, "RPBE": 398.49, "PBEsol": 398.64}, {"member": "bare Pd(111)", "note": "1s of N in C2H6N, bonded to 2 C, and to 2 Pd of the surface; its sort is unchecked against measurements", "r²SCAN": 397.94, "RPBE": 398.01, "PBEsol": 398.2}, {"member": "bare Pt(111)", "note": "1s of N in C2H6N, bonded to 2 C, and to 2 Pt of the surface; its own record has a doubt; its sort is unchecked against measurements", "r²SCAN": 398.49, "RPBE": 398.57, "PBEsol": 398.75}, {"member": "bare Re(0001)", "note": "1s of N in C2H6N, bonded to 2 C, and to 2 Re of the surface; its sort is unchecked against measurements", "r²SCAN": 398.49, "RPBE": 398.57, "PBEsol": 398.72}, {"member": "bare Rh(111)", "note": "1s of N in C2H6N, bonded to 2 C, and to 2 Rh of the surface; its sort is unchecked against measurements", "r²SCAN": 398.39, "RPBE": 398.46, "PBEsol": 398.63}, {"member": "bare Ru(0001)", "note": "1s of N in C2H6N, bonded to 2 C, and to 2 Ru of the surface; its sort is unchecked against measurements", "r²SCAN": 398.43, "RPBE": 398.51, "PBEsol": 398.68}, {"member": "bare TiN(100)", "note": "1s of N in C2H6N, bonded to 2 C, and to Ti of the surface; its own record has a doubt; its sort is unchecked against measurements. With a hole in every cell the work function is under 2 eV, so the species probably draws too many electrons.", "r²SCAN": 397.98, "RPBE": 397.94, "PBEsol": 398.05}, {"member": "bare W(110)", "note": "1s of N in C2H6N, bonded to 2 C, and to 2 W of the surface; its sort is unchecked against measurements", "r²SCAN": 398.62, "RPBE": 398.68, "PBEsol": 398.83}], "agreement": {"margin": 0.1, "all methods": {"on_each_member's_sign": {"agree": 16, "disagree": 0}, "on_each_pair's_order": {"agree": 92, "disagree": 0, "too_close_to_tell": 28}}, "RPBE against r²SCAN": {"on_each_member's_sign": {"agree": 16, "disagree": 0}, "on_each_pair's_order": {"agree": 94, "disagree": 0, "too_close_to_tell": 26}, "mean_difference": 0.065, "mean_absolute_difference_as_percent_of_the_mean_size": 0.0, "mean_absolute_difference_in_changes_between_members_as_percent_of_their_mean_size": 7.7}, "PBEsol against r²SCAN": {"on_each_member's_sign": {"agree": 16, "disagree": 0}, "on_each_pair's_order": {"agree": 92, "disagree": 0, "too_close_to_tell": 28}, "mean_difference": 0.227, "mean_absolute_difference_as_percent_of_the_mean_size": 0.1, "mean_absolute_difference_in_changes_between_members_as_percent_of_their_mean_size": 11.3}}}, {"quantity": "C 1s binding energy from the Fermi level, in eV", "methods_and_checks": ["Plane-wave PAW DFT in VASP 6.6.1, as the difference of total energies with and without a core hole, corrected on a surface for the hole's periodic images. Each functional takes the same structure, which r²SCAN+rVV10 in our DFT code relaxed, mostly from a learned potential's proposal. Each element's binding energies are tied to one measured line, so the functionals' agreement on their size shows little, and it's their changes between members that test them. The runs have a frozen core, and on our test molecules r²SCAN's 2p shifts of Al, Si, P and S were on average 6 to 7% larger than all-electron PySCF's, by up to 0.6 eV, and some metals' were off by as large a share or more. A small shift whose initial- and final-state parts nearly cancel can be off by a larger one. A member with unlike atoms of an element gives the sort that its note names. Unless the quantity names an element, that atom can be of another element from one member to the next, as the one that binds comes first. Outside metals each face has its own zero, its vacuum level, so a change of binding energy between faces includes that of their potentials, and spectra wouldn't show it as it stands. Members can differ in their site and coverage, and their own records have the known errors."], "members": [{"member": "Mo(110), with half a layer of O in threefold hollows (2×1)", "note": "1s of C in C2H6N, bonded to 3 H and N; its sort is unchecked against measurements", "r²SCAN": 285.15, "RPBE": 285.16, "PBEsol": 285.12}, {"member": "Ru(0001), with a quarter layer of O in hcp hollows (2×2)", "note": "1s of C in C2H6N, bonded to 3 H and N; the mean of 1 at 285.15 and 1 at 285.32 in r²SCAN; its sort is unchecked against measurements", "r²SCAN": 285.24, "RPBE": 285.24, "PBEsol": 285.2}, {"member": "W(110), with half a layer of O in threefold hollows (2×1)", "note": "1s of C in C2H6N, bonded to 3 H and N; its sort is unchecked against measurements", "r²SCAN": 285.18, "RPBE": 285.21, "PBEsol": 285.16}, {"member": "bare Al(111)", "note": "1s of C in C2H6N, bonded to 3 H and N; its own record has a doubt; its sort is unchecked against measurements", "r²SCAN": 285.67, "RPBE": 285.63, "PBEsol": 285.64}, {"member": "bare Au(111)", "note": "1s of C in C2H6N, bonded to 3 H and N; its sort is unchecked against measurements", "r²SCAN": 284.69, "RPBE": 284.73, "PBEsol": 284.67}, {"member": "bare Cu(100)", "note": "1s of C in C2H6N, bonded to 3 H and N; its sort is unchecked against measurements", "r²SCAN": 285.01, "RPBE": 285.0, "PBEsol": 284.95}, {"member": "bare Cu(110)", "note": "1s of C in C2H6N, bonded to 3 H and N; its sort is unchecked against measurements", "r²SCAN": 284.9, "RPBE": 284.91, "PBEsol": 284.86}, {"member": "bare Cu(111)", "note": "1s of C in C2H6N, bonded to 3 H and N; its sort is unchecked against measurements", "r²SCAN": 284.94, "RPBE": 284.94, "PBEsol": 284.89}, {"member": "bare Mo(110)", "note": "1s of C in C3H9Si, bonded to 3 H and Si, and to Mo of the surface; its sort is unchecked against measurements", "r²SCAN": 284.01, "RPBE": 284.04, "PBEsol": 284.05}, {"member": "bare Pd(111)", "note": "1s of C in C2H6N, bonded to 3 H and N; its sort is unchecked against measurements", "r²SCAN": 284.87, "RPBE": 284.86, "PBEsol": 284.81}, {"member": "bare Pt(111)", "note": "1s of C in C2H6N, bonded to 3 H and N; its own record has a doubt; its sort is unchecked against measurements", "r²SCAN": 284.77, "RPBE": 284.8, "PBEsol": 284.75}, {"member": "bare Re(0001)", "note": "1s of C in C3H9Si, bonded to 3 H and Si, and to Re of the surface; its sort is unchecked against measurements", "r²SCAN": 283.7, "RPBE": 283.74, "PBEsol": 283.75}, {"member": "bare Rh(111)", "note": "1s of C in C2H6N, bonded to 3 H and N; its sort is unchecked against measurements", "r²SCAN": 285.04, "RPBE": 285.02, "PBEsol": 284.97}, {"member": "bare Ru(0001)", "note": "1s of C in C3H9Si, bonded to 3 H and Si, and to Ru of the surface; its sort is unchecked against measurements", "r²SCAN": 283.78, "RPBE": 283.8, "PBEsol": 283.81}, {"member": "bare TiN(100)", "note": "1s of C in C3H9Si, bonded to 3 H and Si; its own record has a doubt; its sort is unchecked against measurements. With a hole in every cell the work function is under 2 eV, so the species probably draws too many electrons.", "r²SCAN": 285.38, "RPBE": 285.28, "PBEsol": 285.22}, {"member": "bare W(110)", "note": "1s of C in C3H9Si, bonded to 3 H and Si, and to W of the surface; its sort is unchecked against measurements", "r²SCAN": 283.95, "RPBE": 284.0, "PBEsol": 284.02}], "agreement": {"margin": 0.1, "all methods": {"on_each_member's_sign": {"agree": 16, "disagree": 0}, "on_each_pair's_order": {"agree": 103, "disagree": 0, "too_close_to_tell": 17}}, "RPBE against r²SCAN": {"on_each_member's_sign": {"agree": 16, "disagree": 0}, "on_each_pair's_order": {"agree": 104, "disagree": 0, "too_close_to_tell": 16}, "mean_difference": 0.005, "mean_absolute_difference_as_percent_of_the_mean_size": 0.0, "mean_absolute_difference_in_changes_between_members_as_percent_of_their_mean_size": 6.0}, "PBEsol against r²SCAN": {"on_each_member's_sign": {"agree": 16, "disagree": 0}, "on_each_pair's_order": {"agree": 103, "disagree": 0, "too_close_to_tell": 17}, "mean_difference": -0.0256, "mean_absolute_difference_as_percent_of_the_mean_size": 0.0, "mean_absolute_difference_in_changes_between_members_as_percent_of_their_mean_size": 9.1}}}, {"quantity": "shift from the substrate's own line, of a surface atom that the species has changed, in eV", "methods_and_checks": ["Plane-wave PAW DFT in VASP 6.6.1, as the difference of total energies with and without a core hole, corrected on a surface for the hole's periodic images. Each functional takes the same structure, which r²SCAN+rVV10 in our DFT code relaxed, mostly from a learned potential's proposal. Each element's binding energies are tied to one measured line, so the functionals' agreement on their size shows little, and it's their changes between members that test them. The runs have a frozen core, and on our test molecules r²SCAN's 2p shifts of Al, Si, P and S were on average 6 to 7% larger than all-electron PySCF's, by up to 0.6 eV, and some metals' were off by as large a share or more. A small shift whose initial- and final-state parts nearly cancel can be off by a larger one. A member with unlike atoms of an element gives the sort that its note names. Unless the quantity names an element, that atom can be of another element from one member to the next, as the one that binds comes first. Outside metals each face has its own zero, its vacuum level, so a change of binding energy between faces includes that of their potentials, and spectra wouldn't show it as it stands. Members can differ in their site and coverage, and their own records have the known errors."], "members": [{"member": "Mo(110), with half a layer of O in threefold hollows (2×1)", "note": "3d5/2 of surface Mo bonded to O and 10 Mo, and to N of the species; its sort is unchecked against measurements", "r²SCAN": 0.3, "RPBE": 0.25, "PBEsol": 0.24}, {"member": "Ru(0001), with a quarter layer of O in hcp hollows (2×2)", "note": "3d5/2 of surface Ru bonded to O and 9 Ru, and to N of the species; its sort is unchecked against measurements", "r²SCAN": 0.25, "RPBE": 0.23, "PBEsol": 0.24}, {"member": "W(110), with half a layer of O in threefold hollows (2×1)", "note": "4f7/2 of surface W bonded to O and 10 W, and to N of the species; its sort is unchecked against measurements", "r²SCAN": 0.28, "RPBE": 0.24, "PBEsol": 0.24}, {"member": "bare Al(111)", "note": "2p3/2 of surface Al bonded to 8 Al, and to N of the species; its own record has a doubt; its sort is unchecked against measurements", "r²SCAN": 0.31, "RPBE": 0.32, "PBEsol": 0.32}, {"member": "bare AlN(10-10)", "note": "2p3/2 of surface Al bonded to 3 N, and to N of the species; its sort is unchecked against measurements", "r²SCAN": 0.36, "HSE06": 0.38, "PBEsol": 0.31}, {"member": "bare Au(111)", "note": "4f7/2 of surface Au bonded to 9 Au, and to N of the species; its sort is unchecked against measurements", "r²SCAN": -0.49, "RPBE": -0.47, "PBEsol": -0.45}, {"member": "bare Cu(100)", "note": "2p3/2 of surface Cu bonded to 8 Cu, and to N of the species; its sort is unchecked against measurements", "r²SCAN": -0.43, "RPBE": -0.42, "PBEsol": -0.42}, {"member": "bare Cu(110)", "note": "2p3/2 of surface Cu bonded to 7 Cu, and to N of the species; its sort is unchecked against measurements", "r²SCAN": -0.49, "RPBE": -0.48, "PBEsol": -0.48}, {"member": "bare Cu(111)", "note": "2p3/2 of surface Cu bonded to 9 Cu, and to N of the species; its sort is unchecked against measurements", "r²SCAN": -0.34, "RPBE": -0.33, "PBEsol": -0.32}, {"member": "bare GaAs(110)", "note": "2p3/2 of surface Ga bonded to 3 As, and to N of the species; its sort is unchecked against measurements", "r²SCAN": -0.33, "HSE06": -0.33, "PBEsol": -0.31}, {"member": "bare GaN(10-10)", "note": "2p3/2 of surface Ga bonded to 3 N, and to N of the species; its sort is unchecked against measurements", "r²SCAN": 0.18, "HSE06": 0.21, "PBEsol": 0.14}, {"member": "bare Ge(100), with buckled dimers (p(2×2))", "note": "3d5/2 of surface Ge bonded to 3 Ge, and to N of the species; its sort is unchecked against measurements", "r²SCAN": 0.15, "HSE06": 0.16, "PBEsol": 0.14}, {"member": "bare InAs(110)", "note": "3d5/2 of surface In bonded to 3 As, and to N of the species; its sort is unchecked against measurements", "r²SCAN": -0.37, "HSE06": -0.36, "PBEsol": -0.32}, {"member": "bare InP(110)", "note": "3d5/2 of surface In bonded to 3 P, and to N of the species; its sort is unchecked against measurements", "r²SCAN": -0.42, "HSE06": -0.41, "PBEsol": -0.38}, {"member": "bare MgO(100)", "note": "2p3/2 of surface Mg bonded to 5 O, and to N of the species; its sort is unchecked against measurements", "r²SCAN": 0.04, "HSE06": 0.07, "PBEsol": 0.05}, {"member": "bare Mo(110)", "note": "3d5/2 of surface Mo bonded to 10 Mo, and to N of the species; its sort is unchecked against measurements", "r²SCAN": -0.14, "RPBE": -0.16, "PBEsol": -0.15}, {"member": "bare Pd(111)", "note": "3d5/2 of surface Pd bonded to 9 Pd, and to N of the species; its sort is unchecked against measurements", "r²SCAN": 0.44, "RPBE": 0.37, "PBEsol": 0.38}, {"member": "bare Pt(111)", "note": "4f7/2 of surface Pt bonded to 9 Pt, and to N of the species; its own record has a doubt; its sort is unchecked against measurements", "r²SCAN": 0.28, "RPBE": 0.21, "PBEsol": 0.21}, {"member": "bare Re(0001)", "note": "4f7/2 of surface Re bonded to 9 Re, and to N of the species; its sort is unchecked against measurements", "r²SCAN": -0.04, "RPBE": -0.03, "PBEsol": -0.02}, {"member": "bare Rh(111)", "note": "3d5/2 of surface Rh bonded to 9 Rh, and to N of the species; its sort is unchecked against measurements", "r²SCAN": -0.06, "RPBE": -0.1, "PBEsol": -0.1}, {"member": "bare Ru(0001)", "note": "3d5/2 of surface Ru bonded to 9 Ru, and to N of the species; its sort is unchecked against measurements", "r²SCAN": -0.21, "RPBE": -0.2, "PBEsol": -0.18}, {"member": "bare Si(100), with buckled dimers (p(2×2))", "note": "2p3/2 of surface Si bonded to 3 Si, and to N of the species; its sort is unchecked against measurements", "r²SCAN": 0.44, "HSE06": 0.45, "PBEsol": 0.39}, {"member": "bare TiN(100)", "note": "2p3/2 of surface Ti bonded to 5 N, and to N of the species; its sort is unchecked against measurements", "r²SCAN": 0.46, "RPBE": 0.38, "PBEsol": 0.35}, {"member": "bare W(110)", "note": "4f7/2 of surface W bonded to 10 W, and to N of the species; its sort is unchecked against measurements", "r²SCAN": -0.18, "RPBE": -0.18, "PBEsol": -0.17}, {"member": "bare anatase TiO₂(101)", "note": "2p3/2 of surface Ti bonded to 5 O, and to N of the species; its sort is unchecked against measurements", "r²SCAN": -0.44, "HSE06": -0.63, "PBEsol": -0.4}, {"member": "bare bixbyite In₂O₃(111)", "note": "3d5/2 of surface In bonded to 5 O, and to N of the species; its sort is unchecked against measurements", "r²SCAN": -0.29, "HSE06": -0.3, "PBEsol": -0.26}, {"member": "bare hexagonal La₂O₃(0001)", "note": "1s of surface O bonded to 3 La, and to Si of the species; its own record has a doubt; its sort is unchecked against measurements. Its energy was slow to settle, as La₂O₃'s is without a hole too.", "r²SCAN": 2.03, "HSE06": 2.09, "PBEsol": 1.82}, {"member": "bare monoclinic HfO₂(-111)", "note": "4f7/2 of surface Hf bonded to 6 O, and to N of the species; its sort is unchecked against measurements", "r²SCAN": -0.09, "HSE06": -0.09, "PBEsol": -0.08}, {"member": "bare monoclinic ZrO₂(-111)", "note": "3d5/2 of surface Zr bonded to 6 O and H, and to N of the species; its sort is unchecked against measurements", "r²SCAN": -0.16, "HSE06": -0.18, "PBEsol": -0.16}, {"member": "bare rutile TiO₂(110)", "note": "2p3/2 of surface Ti bonded to 5 O, and to N of the species; its sort is unchecked against measurements", "r²SCAN": -0.56, "HSE06": -0.8, "PBEsol": -0.48}, {"member": "bare wurtzite ZnO(10-10)", "note": "2p3/2 of surface Zn bonded to 3 O, and to N of the species; the mean of 1 at -0.09 and 1 at 0.80 in r²SCAN; its sort is unchecked against measurements", "r²SCAN": 0.36, "HSE06": 0.36, "PBEsol": 0.33}, {"member": "bare α-Al₂O₃(0001)", "note": "1s of surface O bonded to 3 Al, and to Si of the species; its own record has a doubt; its sort is unchecked against measurements", "r²SCAN": 1.23, "HSE06": 1.24, "PBEsol": 1.17}, {"member": "bare β-Ga₂O₃(010)", "note": "2p3/2 of surface Ga bonded to 3 O, and to N of the species; the mean of 1 at -0.26 and 1 at 0.58 in r²SCAN; its sort is unchecked against measurements", "r²SCAN": 0.16, "HSE06": 0.15, "PBEsol": 0.18}, {"member": "bare β-Si₃N₄(0001)", "note": "2p3/2 of surface Si bonded to 3 N, and to N of the species; its sort is unchecked against measurements", "r²SCAN": 0.39, "HSE06": 0.41, "PBEsol": 0.36}], "agreement": {"margin": 0.1, "all methods": {"on_each_member's_sign": {"agree": 30, "disagree": 0, "too_close_to_tell": 4}, "on_each_pair's_order": {"agree": 450, "disagree": 0, "too_close_to_tell": 111}}, "PBEsol against r²SCAN": {"on_each_member's_sign": {"agree": 30, "disagree": 0, "too_close_to_tell": 4}, "on_each_pair's_order": {"agree": 451, "disagree": 0, "too_close_to_tell": 110}, "mean_difference": -0.0126, "mean_absolute_difference_as_percent_of_the_mean_size": 10.5, "mean_absolute_difference_in_changes_between_members_as_percent_of_their_mean_size": 10.7}, "HSE06 against r²SCAN": {"on_each_member's_sign": {"agree": 16, "disagree": 0, "too_close_to_tell": 2}, "on_each_pair's_order": {"agree": 134, "disagree": 0, "too_close_to_tell": 19}, "mean_difference": -0.0144, "mean_absolute_difference_as_percent_of_the_mean_size": 8.5, "mean_absolute_difference_in_changes_between_members_as_percent_of_their_mean_size": 9.6}, "RPBE against r²SCAN": {"on_each_member's_sign": {"agree": 14, "disagree": 0, "too_close_to_tell": 2}, "on_each_pair's_order": {"agree": 95, "disagree": 0, "too_close_to_tell": 25}, "mean_difference": -0.0194, "mean_absolute_difference_as_percent_of_the_mean_size": 10.0, "mean_absolute_difference_in_changes_between_members_as_percent_of_their_mean_size": 9.9}}}, {"quantity": "Si 2p3/2 binding energy from the clean face's vacuum level, in eV", "methods_and_checks": ["Plane-wave PAW DFT in VASP 6.6.1, as the difference of total energies with and without a core hole, corrected on a surface for the hole's periodic images. Each functional takes the same structure, which r²SCAN+rVV10 in our DFT code relaxed, mostly from a learned potential's proposal. Each element's binding energies are tied to one measured line, so the functionals' agreement on their size shows little, and it's their changes between members that test them. The runs have a frozen core, and on our test molecules r²SCAN's 2p shifts of Al, Si, P and S were on average 6 to 7% larger than all-electron PySCF's, by up to 0.6 eV, and some metals' were off by as large a share or more. A small shift whose initial- and final-state parts nearly cancel can be off by a larger one. A member with unlike atoms of an element gives the sort that its note names. Unless the quantity names an element, that atom can be of another element from one member to the next, as the one that binds comes first. Outside metals each face has its own zero, its vacuum level, so a change of binding energy between faces includes that of their potentials, and spectra wouldn't show it as it stands. Members can differ in their site and coverage, and their own records have the known errors."], "members": [{"member": "bare AlN(10-10)", "note": "2p3/2 of Si in C3H9Si, bonded to 3 C, and to N of the surface; its sort is unchecked against measurements", "r²SCAN": 105.76, "HSE06": 105.76, "PBEsol": 105.72}, {"member": "bare GaAs(110)", "note": "2p3/2 of Si in C3H9Si, bonded to 3 C, and to As of the surface; its sort is unchecked against measurements", "r²SCAN": 105.18, "HSE06": 105.18, "PBEsol": 105.14}, {"member": "bare GaN(10-10)", "note": "2p3/2 of Si in C3H9Si, bonded to 3 C, and to N of the surface; its sort is unchecked against measurements", "r²SCAN": 105.48, "HSE06": 105.46, "PBEsol": 105.46}, {"member": "bare Ge(100), with buckled dimers (p(2×2))", "note": "2p3/2 of Si in C3H9Si, bonded to 3 C, and to Ge of the surface; its sort is unchecked against measurements", "r²SCAN": 104.73, "HSE06": 104.71, "PBEsol": 104.72}, {"member": "bare InAs(110)", "note": "2p3/2 of Si in C3H9Si, bonded to 3 C, and to As of the surface; its sort is unchecked against measurements", "r²SCAN": 104.95, "HSE06": 104.93, "PBEsol": 104.92}, {"member": "bare InP(110)", "note": "2p3/2 of Si in C3H9Si, bonded to 3 C, and to P of the surface; its sort is unchecked against measurements", "r²SCAN": 105.15, "HSE06": 105.14, "PBEsol": 105.12}, {"member": "bare MgO(100)", "note": "2p3/2 of Si in C3H9Si, bonded to 3 C, and to O of the surface; its sort is unchecked against measurements", "r²SCAN": 105.33, "HSE06": 105.31, "PBEsol": 105.27}, {"member": "bare Si(100), with buckled dimers (p(2×2))", "note": "2p3/2 of Si in C3H9Si, bonded to 3 C, and to Si of the surface; its sort is unchecked against measurements", "r²SCAN": 104.94, "HSE06": 104.94, "PBEsol": 104.93}, {"member": "bare anatase TiO₂(101)", "note": "2p3/2 of Si in C3H9Si, bonded to 3 C, and to O of the surface; its sort is unchecked against measurements", "r²SCAN": 106.31, "HSE06": 106.37, "PBEsol": 106.23}, {"member": "bare bixbyite In₂O₃(111)", "note": "2p3/2 of Si in C3H9Si, bonded to 3 C, and to O of the surface; its sort is unchecked against measurements", "r²SCAN": 105.89, "HSE06": 105.91, "PBEsol": 105.85}, {"member": "bare hexagonal La₂O₃(0001)", "note": "2p3/2 of Si in C3H9Si, bonded to 3 C, and to O of the surface; its own record has a doubt; its sort is unchecked against measurements. Its energy was slow to settle, as La₂O₃'s is without a hole too.", "r²SCAN": 105.43, "HSE06": 105.48, "PBEsol": 105.36}, {"member": "bare monoclinic HfO₂(-111)", "note": "2p3/2 of Si in C3H9Si, bonded to 3 C, and to O of the surface; its sort is unchecked against measurements", "r²SCAN": 106.07, "HSE06": 106.1, "PBEsol": 106.01}, {"member": "bare monoclinic ZrO₂(-111)", "note": "2p3/2 of Si in C3H9Si, bonded to 3 C, and to O of the surface; its sort is unchecked against measurements", "r²SCAN": 105.9, "HSE06": 105.95, "PBEsol": 105.85}, {"member": "bare rutile TiO₂(110)", "note": "2p3/2 of Si in C3H9Si, bonded to 3 C, and to O of the surface; its sort is unchecked against measurements", "r²SCAN": 106.36, "HSE06": 106.43, "PBEsol": 106.28}, {"member": "bare wurtzite ZnO(10-10)", "note": "2p3/2 of Si in C3H9Si, bonded to 3 C, and to O of the surface; its sort is unchecked against measurements", "r²SCAN": 106.34, "HSE06": 106.39, "PBEsol": 106.23}, {"member": "bare α-Al₂O₃(0001)", "note": "2p3/2 of Si in C3H9Si, bonded to 3 C, and to O of the surface; its own record has a doubt; its sort is unchecked against measurements", "r²SCAN": 105.38, "HSE06": 105.39, "PBEsol": 105.37}, {"member": "bare β-Ga₂O₃(010)", "note": "2p3/2 of Si in C3H9Si, bonded to 3 C, and to O of the surface; its sort is unchecked against measurements", "r²SCAN": 106.91, "HSE06": 106.96, "PBEsol": 106.82}, {"member": "bare β-Si₃N₄(0001)", "note": "2p3/2 of Si in C3H9Si, bonded to 3 C, and to N of the surface; its sort is unchecked against measurements", "r²SCAN": 106.65, "HSE06": 106.67, "PBEsol": 106.62}], "agreement": {"margin": 0.1, "all methods": {"on_each_member's_sign": {"agree": 18, "disagree": 0}, "on_each_pair's_order": {"agree": 142, "disagree": 0, "too_close_to_tell": 11}}, "HSE06 against r²SCAN": {"on_each_member's_sign": {"agree": 18, "disagree": 0}, "on_each_pair's_order": {"agree": 142, "disagree": 0, "too_close_to_tell": 11}, "mean_difference": 0.0178, "mean_absolute_difference_as_percent_of_the_mean_size": 0.0, "mean_absolute_difference_in_changes_between_members_as_percent_of_their_mean_size": 4.9}, "PBEsol against r²SCAN": {"on_each_member's_sign": {"agree": 18, "disagree": 0}, "on_each_pair's_order": {"agree": 142, "disagree": 0, "too_close_to_tell": 11}, "mean_difference": -0.0478, "mean_absolute_difference_as_percent_of_the_mean_size": 0.0, "mean_absolute_difference_in_changes_between_members_as_percent_of_their_mean_size": 4.6}}}, {"quantity": "N 1s binding energy from the clean face's vacuum level, in eV", "methods_and_checks": ["Plane-wave PAW DFT in VASP 6.6.1, as the difference of total energies with and without a core hole, corrected on a surface for the hole's periodic images. Each functional takes the same structure, which r²SCAN+rVV10 in our DFT code relaxed, mostly from a learned potential's proposal. Each element's binding energies are tied to one measured line, so the functionals' agreement on their size shows little, and it's their changes between members that test them. The runs have a frozen core, and on our test molecules r²SCAN's 2p shifts of Al, Si, P and S were on average 6 to 7% larger than all-electron PySCF's, by up to 0.6 eV, and some metals' were off by as large a share or more. A small shift whose initial- and final-state parts nearly cancel can be off by a larger one. A member with unlike atoms of an element gives the sort that its note names. Unless the quantity names an element, that atom can be of another element from one member to the next, as the one that binds comes first. Outside metals each face has its own zero, its vacuum level, so a change of binding energy between faces includes that of their potentials, and spectra wouldn't show it as it stands. Members can differ in their site and coverage, and their own records have the known errors."], "members": [{"member": "bare AlN(10-10)", "note": "1s of N in C2H6N, bonded to 2 C, and to Al of the surface; its sort is unchecked against measurements", "r²SCAN": 402.19, "HSE06": 402.16, "PBEsol": 402.37}, {"member": "bare GaAs(110)", "note": "1s of N in C2H6N, bonded to 2 C, and to Ga of the surface; its sort is unchecked against measurements", "r²SCAN": 402.08, "HSE06": 402.04, "PBEsol": 402.26}, {"member": "bare GaN(10-10)", "note": "1s of N in C2H6N, bonded to 2 C, and to Ga of the surface; its sort is unchecked against measurements", "r²SCAN": 402.27, "HSE06": 402.23, "PBEsol": 402.47}, {"member": "bare Ge(100), with buckled dimers (p(2×2))", "note": "1s of N in C2H6N, bonded to 2 C, and to Ge of the surface; its sort is unchecked against measurements", "r²SCAN": 402.49, "HSE06": 402.45, "PBEsol": 402.63}, {"member": "bare InAs(110)", "note": "1s of N in C2H6N, bonded to 2 C, and to In of the surface; its sort is unchecked against measurements", "r²SCAN": 401.55, "HSE06": 401.5, "PBEsol": 401.76}, {"member": "bare InP(110)", "note": "1s of N in C2H6N, bonded to 2 C, and to In of the surface; its sort is unchecked against measurements", "r²SCAN": 401.69, "HSE06": 401.65, "PBEsol": 401.9}, {"member": "bare MgO(100)", "note": "1s of N in C2H6N, bonded to 2 C, and to Mg of the surface; its sort is unchecked against measurements", "r²SCAN": 400.45, "HSE06": 400.4, "PBEsol": 400.69}, {"member": "bare Si(100), with buckled dimers (p(2×2))", "note": "1s of N in C2H6N, bonded to 2 C, and to Si of the surface; its sort is unchecked against measurements", "r²SCAN": 403.09, "HSE06": 403.06, "PBEsol": 403.19}, {"member": "bare anatase TiO₂(101)", "note": "1s of N in C2H6N, bonded to 2 C, and to Ti of the surface; its sort is unchecked against measurements", "r²SCAN": 403.06, "HSE06": 403.14, "PBEsol": 403.22}, {"member": "bare bixbyite In₂O₃(111)", "note": "1s of N in C2H6N, bonded to 2 C, and to 2 In of the surface; its sort is unchecked against measurements", "r²SCAN": 402.89, "HSE06": 402.94, "PBEsol": 403.12}, {"member": "bare hexagonal La₂O₃(0001)", "note": "1s of N in C2H6N, bonded to 2 C, and to 2 La of the surface; its own record has a doubt; its sort is unchecked against measurements. Its energy was slow to settle, as La₂O₃'s is without a hole too.", "r²SCAN": 401.61, "HSE06": 401.64, "PBEsol": 401.81}, {"member": "bare monoclinic HfO₂(-111)", "note": "1s of N in C2H6N, bonded to 2 C, and to 2 Hf of the surface; its sort is unchecked against measurements", "r²SCAN": 402.87, "HSE06": 402.93, "PBEsol": 403.07}, {"member": "bare monoclinic ZrO₂(-111)", "note": "1s of N in C2H6N, bonded to 2 C, and to 2 Zr of the surface; its sort is unchecked against measurements", "r²SCAN": 402.7, "HSE06": 402.76, "PBEsol": 402.9}, {"member": "bare rutile TiO₂(110)", "note": "1s of N in C2H6N, bonded to 2 C, and to Ti of the surface; its sort is unchecked against measurements", "r²SCAN": 403.46, "HSE06": 403.55, "PBEsol": 403.6}, {"member": "bare wurtzite ZnO(10-10)", "note": "1s of N in C2H6N, bonded to 2 C, and to 2 Zn of the surface; its sort is unchecked against measurements", "r²SCAN": 403.07, "HSE06": 403.09, "PBEsol": 403.3}, {"member": "bare α-Al₂O₃(0001)", "note": "1s of N in C2H6N, bonded to 2 C, and to Al of the surface; its own record has a doubt; its sort is unchecked against measurements", "r²SCAN": 401.35, "HSE06": 401.35, "PBEsol": 401.57}, {"member": "bare β-Ga₂O₃(010)", "note": "1s of N in C2H6N, bonded to 2 C, and to 2 Ga of the surface; its sort is unchecked against measurements", "r²SCAN": 404.9, "HSE06": 404.97, "PBEsol": 405.07}, {"member": "bare β-Si₃N₄(0001)", "note": "1s of N in C2H6N, bonded to 2 C, and to Si of the surface; its sort is unchecked against measurements", "r²SCAN": 403.78, "HSE06": 403.78, "PBEsol": 403.95}], "agreement": {"margin": 0.1, "all methods": {"on_each_member's_sign": {"agree": 18, "disagree": 0}, "on_each_pair's_order": {"agree": 144, "disagree": 0, "too_close_to_tell": 9}}, "HSE06 against r²SCAN": {"on_each_member's_sign": {"agree": 18, "disagree": 0}, "on_each_pair's_order": {"agree": 146, "disagree": 0, "too_close_to_tell": 7}, "mean_difference": 0.00778, "mean_absolute_difference_as_percent_of_the_mean_size": 0.0, "mean_absolute_difference_in_changes_between_members_as_percent_of_their_mean_size": 5.0}, "PBEsol against r²SCAN": {"on_each_member's_sign": {"agree": 18, "disagree": 0}, "on_each_pair's_order": {"agree": 144, "disagree": 0, "too_close_to_tell": 9}, "mean_difference": 0.188, "mean_absolute_difference_as_percent_of_the_mean_size": 0.0, "mean_absolute_difference_in_changes_between_members_as_percent_of_their_mean_size": 3.6}}}, {"quantity": "C 1s binding energy from the clean face's vacuum level, in eV", "methods_and_checks": ["Plane-wave PAW DFT in VASP 6.6.1, as the difference of total energies with and without a core hole, corrected on a surface for the hole's periodic images. Each functional takes the same structure, which r²SCAN+rVV10 in our DFT code relaxed, mostly from a learned potential's proposal. Each element's binding energies are tied to one measured line, so the functionals' agreement on their size shows little, and it's their changes between members that test them. The runs have a frozen core, and on our test molecules r²SCAN's 2p shifts of Al, Si, P and S were on average 6 to 7% larger than all-electron PySCF's, by up to 0.6 eV, and some metals' were off by as large a share or more. A small shift whose initial- and final-state parts nearly cancel can be off by a larger one. A member with unlike atoms of an element gives the sort that its note names. Unless the quantity names an element, that atom can be of another element from one member to the next, as the one that binds comes first. Outside metals each face has its own zero, its vacuum level, so a change of binding energy between faces includes that of their potentials, and spectra wouldn't show it as it stands. Members can differ in their site and coverage, and their own records have the known errors."], "members": [{"member": "bare AlN(10-10)", "note": "1s of C in C3H9Si, bonded to 3 H and Si, and to Al of the surface; its sort is unchecked against measurements", "r²SCAN": 289.7, "HSE06": 289.7, "PBEsol": 289.7}, {"member": "bare GaAs(110)", "note": "1s of C in C3H9Si, bonded to 3 H and Si; its sort is unchecked against measurements", "r²SCAN": 288.98, "HSE06": 288.96, "PBEsol": 288.96}, {"member": "bare GaN(10-10)", "note": "1s of C in C3H9Si, bonded to 3 H and Si; the mean of 2 at 288.62 and 1 at 289.35 in r²SCAN; its sort is unchecked against measurements", "r²SCAN": 288.87, "HSE06": 288.86, "PBEsol": 288.9}, {"member": "bare Ge(100), with buckled dimers (p(2×2))", "note": "1s of C in C3H9Si, bonded to 3 H and Si; its sort is unchecked against measurements", "r²SCAN": 288.77, "HSE06": 288.77, "PBEsol": 288.74}, {"member": "bare InAs(110)", "note": "1s of C in C3H9Si, bonded to 3 H and Si; its sort is unchecked against measurements", "r²SCAN": 288.79, "HSE06": 288.76, "PBEsol": 288.78}, {"member": "bare InP(110)", "note": "1s of C in C3H9Si, bonded to 3 H and Si; its sort is unchecked against measurements", "r²SCAN": 288.87, "HSE06": 288.85, "PBEsol": 288.87}, {"member": "bare MgO(100)", "note": "1s of C in C3H9Si, bonded to 3 H and Si; its sort is unchecked against measurements", "r²SCAN": 288.45, "HSE06": 288.43, "PBEsol": 288.48}, {"member": "bare Si(100), with buckled dimers (p(2×2))", "note": "1s of C in C3H9Si, bonded to 3 H and Si; its sort is unchecked against measurements", "r²SCAN": 289.24, "HSE06": 289.24, "PBEsol": 289.22}, {"member": "bare anatase TiO₂(101)", "note": "1s of C in C3H9Si, bonded to 3 H and Si; its sort is unchecked against measurements", "r²SCAN": 289.56, "HSE06": 289.62, "PBEsol": 289.55}, {"member": "bare bixbyite In₂O₃(111)", "note": "1s of C in C2H6N, bonded to 3 H and N; its sort is unchecked against measurements", "r²SCAN": 290.38, "HSE06": 290.39, "PBEsol": 290.37}, {"member": "bare hexagonal La₂O₃(0001)", "note": "1s of C in C2H6N, bonded to 3 H and N, and to La of the surface; its own record has a doubt; its sort is unchecked against measurements. Its energy was slow to settle, as La₂O₃'s is without a hole too.", "r²SCAN": 290.29, "HSE06": 290.34, "PBEsol": 290.24}, {"member": "bare monoclinic HfO₂(-111)", "note": "1s of C in C2H6N, bonded to 3 H and N; the mean of 1 at 290.03 and 1 at 290.73 in r²SCAN; its sort is unchecked against measurements", "r²SCAN": 290.38, "HSE06": 290.4, "PBEsol": 290.36}, {"member": "bare monoclinic ZrO₂(-111)", "note": "1s of C in C2H6N, bonded to 3 H and N; the mean of 1 at 289.95 and 1 at 290.67 in r²SCAN; its sort is unchecked against measurements", "r²SCAN": 290.31, "HSE06": 290.34, "PBEsol": 290.3}, {"member": "bare rutile TiO₂(110)", "note": "1s of C in C2H6N, bonded to 3 H and N; its sort is unchecked against measurements", "r²SCAN": 291.07, "HSE06": 291.11, "PBEsol": 291.01}, {"member": "bare wurtzite ZnO(10-10)", "note": "1s of C in C3H9Si, bonded to 3 H and Si; its sort is unchecked against measurements", "r²SCAN": 289.47, "HSE06": 289.53, "PBEsol": 289.43}, {"member": "bare α-Al₂O₃(0001)", "note": "1s of C in C3H9Si, bonded to 3 H and Si; its own record has a doubt; its sort is unchecked against measurements", "r²SCAN": 288.17, "HSE06": 288.17, "PBEsol": 288.24}, {"member": "bare β-Ga₂O₃(010)", "note": "1s of C in C3H9Si, bonded to 3 H and Si; its sort is unchecked against measurements", "r²SCAN": 289.92, "HSE06": 289.97, "PBEsol": 289.92}, {"member": "bare β-Si₃N₄(0001)", "note": "1s of C in C3H9Si, bonded to 3 H and Si, and to Si of the surface; its sort is unchecked against measurements", "r²SCAN": 290.42, "HSE06": 290.44, "PBEsol": 290.43}], "agreement": {"margin": 0.1, "all methods": {"on_each_member's_sign": {"agree": 18, "disagree": 0}, "on_each_pair's_order": {"agree": 133, "disagree": 0, "too_close_to_tell": 20}}, "HSE06 against r²SCAN": {"on_each_member's_sign": {"agree": 18, "disagree": 0}, "on_each_pair's_order": {"agree": 134, "disagree": 0, "too_close_to_tell": 19}, "mean_difference": 0.0133, "mean_absolute_difference_as_percent_of_the_mean_size": 0.0, "mean_absolute_difference_in_changes_between_members_as_percent_of_their_mean_size": 3.6}, "PBEsol against r²SCAN": {"on_each_member's_sign": {"agree": 18, "disagree": 0}, "on_each_pair's_order": {"agree": 136, "disagree": 0, "too_close_to_tell": 17}, "mean_difference": -0.00778, "mean_absolute_difference_as_percent_of_the_mean_size": 0.0, "mean_absolute_difference_in_changes_between_members_as_percent_of_their_mean_size": 3.5}}}]}